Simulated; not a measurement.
{"formula": "Ti3Sn7O20", "space_group": "Cmmm", "property": "point defect", "of": {"defect": "Al on Ti's site", "site": ["Ti", "2a", 0, 0, 0]}, "method": {"name": "DD-RSH-CAM supercell at one k-point, with the atoms held where r²SCAN left them after a search in PBEsol, and corrected for its size", "program": "VASP 6.6.1, with our DFT code for the band gap and the permittivities, and pydefect 0.10.1 for the correction", "known_error": "Four deep acceptors' levels were 0.4 to 1.2 eV deeper than measured."}, "notes": ["Charges from +1 to −1 were calculated, in a supercell of 120 atoms whose images lie 9.4 Å apart. There, at one mean-value k-point, away from Γ, VASP relaxed nine defect structures with PBEsol, and then, with r²SCAN, the best at each charge that the defect held. A relaxation stops, often at its first step in the second functional, once it is predicted to gain under 4 meV more in the first or 8 meV in the second, and that gain is counted. One that runs out of steps may have up to 50 meV left. The size correction (after Kumagai and Oba) uses a static permittivity of 20 to 23 by axis. Of two sites it is on the one that is lowest at a charge of −1, by 0.10 eV in PBEsol. Its other charges were started only there, and on another site its levels may differ.", "VASP then ran DD-RSH-CAM on three of the defect's structures and on the perfect cell, with the atoms held. Those are the states that were stable in r²SCAN or might become so, and the hybrid hasn't tested any other charge. The valence-band top is the perfect cell's highest level, moved by r²SCAN's step from its k-point to the true top, and the gap of 5.1 eV is DD-RSH-CAM's by our DFT code. These values leave out spin–orbit coupling, which hardly changes the ground state's gap. DD-RSH-CAM's share of exact exchange falls from 100% at short range to 21% at long range, which is the inverse of the crystal's electronic permittivity, and is half way between at 0.3 Å. Where a band edge is made of d levels whose shell isn't full, DD-RSH-CAM's gap can be far too wide: by 1 to 3 eV in the monoxides from MnO to NiO (Liu et al., 2020, J. Phys.: Condens. Matter 32, 015502). In our tests it is 0.7 eV too wide in TiO₂, whose shell is empty, and in LiCoO₂, whose cobalt has no moment, it is 6.5 eV where HSE06 gives 4.2.", "Only the nearest neighbours are listed, so longer bonds may be left out.", "The remaining notes are on the crystal's structure and ground state.", "The gap in r²SCAN is typically 20 to 30% too narrow, by our tests."], "caution": "Some of these results are doubtful; see the notes after them.", "structure": {"cell": {"a": 6.657, "b": 6.662, "c": 15.678}, "sites": [["Ti", "2a", 0, 0, 0], ["Ti", "4l", 0, 0.5, 0.2995], ["Sn", "2c", 0.5, 0, 0.5], ["Sn", "4k", 0, 0, 0.1993], ["Sn", "4k", 0, 0, 0.3975], ["Sn", "4l", 0, 0.5, 0.0995], ["O", "4h", 0.1942, 0, 0.5], ["O", "4i", 0, 0.2972, 0], ["O", "8n", 0, 0.3088, 0.2032], ["O", "8n", 0, 0.3092, 0.3955], ["O", "8o", 0.1912, 0, 0.0959], ["O", "8o", 0.2029, 0, 0.2987]], "relaxed_in": "r²SCAN", "starting_structure": "a calculated one from the Materials Project"}, "values": {"host_band_gap_eV": 5.1, "stable_charges": [0, -1], "further_charges_may_be_stable": true, "transition_levels": [{"charges": "0/-1", "above_valence_band_eV": 1.66, "below_conduction_band_eV": 3.44}]}, "ground_state": {"method": "r²SCAN", "program": "our DFT code", "energy_above_hull_meV_per_atom": 30, "magnetic_order": "none"}, "notes_on_the_results": {"notes": ["As the Fermi level rises through the gap, the defect's charge goes from 0 to −1. (0/−1) lies 1.66 eV above the valence-band top and 3.44 eV below the conduction-band bottom. No positive state was found to be stable in the gap (but no starting structure put a second hole into the first one's distortion).", "Counting from the valence-band top, the study from r²SCAN's energies, in HSE06's gap of 3.7 eV, has (0/−1) at 0.86 eV. That puts (0/−1) 2.85 eV below HSE06's conduction-band bottom. That study's energy at a charge of 0 isn't plain r²SCAN's, whose self-interaction tends to spread a carrier. The trapped hole's energy is taken from its orbital, as calculated in the same structure without that carrier.", "At a charge of −1, it has 6 O at 1.94 Å, where Ti had 6 O at 1.97 Å. At a charge of 0, with one unpaired electron and 82% of the atoms' spin on one O, it has 6 O at 1.87 to 2.03 Å, where Ti had 6 O at 1.97 Å.", "At a charge of 0, DD-RSH-CAM leaves a force of 0.8 eV/Å, net of any in the perfect cell, on an atom, so that state might gain up to some tenths of an eV by relaxing. With self-interaction taken out, the study in r²SCAN traps a hole 0.86 eV from the valence-band top, at a charge of 0. Methods can differ by half an eV or more on such a carrier, even on one structure."]}, "run_times": {"this_property": ["Our DFT code, r²SCAN DFPT permittivity and Born charges with their ground state (30 atoms, 50 k-points, further k-points of its own for the field's response): 46 s on 16 vCPUs (AMD EPYC).", "Our DFT code, RPA@r²SCAN dielectric matrix at one q-point with its ground state (30 atoms, 4 k-points, 1,450 empty bands, 150 eV screening cutoff): 64 s on 16 vCPUs (AMD EPYC).", "Our DFT code, DD-RSH-CAM single point (30 atoms, 36 k-points): 2.9 min on 16 vCPUs (AMD EPYC).", "Our DFT code, DD-RSH-CAM's screened stand-in single point with band energies (30 atoms, 36 k-points, bands at 2 k-points): 3.4 min on 16 vCPUs (AMD EPYC).", "Our DFT code, r²SCAN single point (30 atoms, 32 k-points): 15 s on 4 vCPUs (Intel Xeon 6975P-C).", "Our DFT code, HSE06 single point with band energies (30 atoms, 36 k-points, bands at 2 k-points): 78 s on 16 vCPUs (AMD EPYC 9R45).", "Our DFT code, r²SCAN single point with band energies (30 atoms, 50 k-points, bands at 4 k-points): 11 s on 4 vCPUs (AMD EPYC 9R45).", "Our DFT code, r²SCAN DFPT Γ-point phonons, permittivity and Born charges with their ground state (30 atoms, 50 k-points, further k-points of its own for the field's response): 5.3 min on 4 vCPUs (AMD EPYC 9R45).", "pydefect, finite-size charge corrections, 17 runs: 2 to 5 s each on 4 vCPUs (AMD EPYC), summing to 52 s.", "Its runs, timed or not, include those on the perfect crystal, and the semilocal search for the defect's structures."]}}